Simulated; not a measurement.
{"formula": "Tb2NiMnO6", "space_group": "P2_1/c", "property": "refractive index and optical absorption", "method": {"name": "r²SCAN+U by independent particles, moved to HSE06's gap, without excitons, local fields, phonons or spin–orbit coupling", "program": "our DFT code", "known_error": "We have no test on magnets or with 4f electrons held in the core, and in our tests on 54 other crystals with direct gaps over 1.2 eV, it missed the refractive index measured below the gap by 3% on average."}, "notes": ["In a magnet one shift for all transitions is crude, and those within an ion's own shell, which colour many such crystals, are missing. The 4f electrons of Tb are held in the core, so every transition from or to them is missing, and the real crystal can absorb light below these onsets.", "The onsets share the error of HSE06's gap. In our tests on 44 magnetic insulators of 3d metals, HSE06 missed the measured gap, mostly an edge of absorption, by 0.7 eV on average, and was usually too wide.", "Coordinates of k are in the reciprocal axes of the conventional cell.", "The remaining notes are on the crystal's structure and ground state.", "Tb is calculated as trivalent, with its 4f electrons held in the core, so their moment and levels are left out. Its PAW file is pslibrary's, regenerated with an added f projector that was set by agreement with VASP.", "Tb's filled 4f level can really lie above the anions' bands, and narrow the gap greatly.", "In our tests on oxides, the gap in r²SCAN with a U missed measured ones by 0.5 eV on average, and was about as often too wide as too narrow.", "r²SCAN+U can choose the wrong magnetic order, or give one to a crystal that really has none."], "values": {"refractive_index_at_long_wavelengths": 2.3, "electronic_permittivity": 5.27, "refractive_index_at_589_nm": 2.42, "refractive_index_at_589_nm_by_polarisation": {"at 18° from c": 2.39, "at 16° from a": 2.42, "along b": 2.45}, "birefringence_at_long_wavelengths": 0.045, "birefringence_at_589_nm": 0.057, "abbe_number": 12, "onset_of_direct_absorption_at_1_per_μm_eV": 3.35, "onset_above_band_gap_eV": 0.32, "onset_of_direct_absorption_at_10_per_μm_eV": 3.41, "direct_absorption_at_589_nm_per_μm": 0, "efficiency_of_an_ideal_solar_cell_0.5_μm_thick_by_direct_absorption_percent": 1.7}, "structure": {"cell": {"a": 5.236, "b": 5.545, "c": 9.125, "beta": 124.62}, "sites": [["Tb", "4e", 0.2307, 0.0696, 0.7491], ["Ni", "2a", 0, 0, 0], ["Mn", "2d", 0.5, 0, 0.5], ["O", "4e", 0.1543, 0.1887, 0.4501], ["O", "4e", 0.2613, 0.7093, 0.4458], ["O", "4e", 0.3601, 0.0318, 0.2581]], "relaxed_in": "r²SCAN+U (U = 2.4 eV on Ni and 1.7 eV on Mn)", "starting_structure": "a calculated one from the Materials Project"}, "ground_state": {"method": "r²SCAN+U", "program": "our DFT code", "energy_above_hull_meV_per_atom": 0, "magnetic_order_without_4f_moments": "ferromagnetic"}, "notes_on_the_results": {"notes": ["Every transition is moved up by 1.01 eV, which makes the least direct gap 3.35 eV, as in HSE06. The band gap in HSE06 is 3.04 eV, and without phonons nothing is absorbed between the two.", "The transition across r²SCAN+U's least direct gap, at the zone-boundary point k = (0.5, 0.5, −0.5), is forbidden or nearly so: its Kane energy 2|p|²/m is under 0.01 eV. The first transition at that point whose mean Kane energy is 1 eV or more lies 1.82 eV higher. But absorption is strong just above that gap, so the transition across the least direct gap doesn't describe the edge.", "The polarisations' onsets lie close together: their spread, from where one reaches 1 per μm to where all do, is 0.03 eV.", "Up to 10 eV, the mean ε₂, smoothed, has peaks of 6.2 at 3.7 eV, 4.1 at 5.9 eV and 5.3 at 9.6 eV.", "Sunlight (AM1.5G) offers 1.7 mA/cm² above the band gap of 3.04 eV, of which a film 500 nm thick on a mirror, with no reflection at its front, absorbs 0.7 by direct transitions. With only the radiative loss of a perfect absorber with that gap, a film's efficiency would be 1.7%. With so indirect a gap a real film also absorbs with a phonon's help, as silicon does, and could be far more efficient."]}, "run_times": {"this_property": ["Our DFT code, HSE06 single point with band energies (20 atoms, 36 k-points, bands at 8 k-points, spin-polarised): 7.8 min on 16 vCPUs (AMD EPYC).", "Our DFT code, r²SCAN+U single point with independent-particle optics, 2 runs (20 atoms, 200 k-points, spin-polarised): 74 s (1 k-point for the optics, 68 empty bands) and 19 min (92 empty bands) on 16 vCPUs (AMD EPYC).", "Together these used 7.5 vCPU-hours."]}}